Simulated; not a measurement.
{"formula": "Li4(OH)3Cl", "space_group": "P2_1/m", "property": "shifts of the vibrations at Γ with pressure", "method": {"name": "harmonic modes at Γ, from force constants by perturbation theory in r²SCAN, in cells with 2% less and more volume, with the shape and atoms relaxed", "program": "The DFT code, with our own scripts for the modes and their slopes", "known_error": "In our tests on 14 insulators without moments, half of 62 measured slopes, all under 10 cm⁻¹ per GPa, were met within 0.4, and nine in ten within 1.1."}, "notes": ["A Grüneisen parameter is −d ln ν/d ln V, and a slope is that times the frequency over the bulk modulus, both at zero pressure and 0 K.", "In our tests, two codes' Grüneisen parameters differed by up to 0.15 for lines above 170 cm⁻¹, and mostly by up to 0.4 for those from 90 to 150, and none under 90 was compared. For a line near 90 cm⁻¹ that pressure softens fast, they were −5.9 and −4.4.", "Polar modes are taken at their transverse frequencies.", "The cell's angles change too, so the axes' changes needn't add up to the volume's.", "The remaining notes are on the crystal's structure and ground state.", "The gap in r²SCAN is typically 20 to 30% too narrow, by our tests."], "values": {"highest_mode_slope_cm-1_per_GPa": 4.3, "highest_mode_gruneisen_parameter": 0.03, "least_gruneisen_parameter_of_modes_from_50_cm-1": -0.16, "modes": [{"frequency_cm-1": 98, "symmetry": "Ag", "allowed_in": "Raman", "gruneisen_parameter": 0.1, "slope_cm-1_per_GPa": 0.4, "kinetic_energy_and_motion": "Cl 39%, O 36%, Li 24%"}, {"frequency_cm-1": 105, "symmetry": "Ag", "allowed_in": "Raman", "gruneisen_parameter": 2.4, "slope_cm-1_per_GPa": 11.4, "kinetic_energy_and_motion": "Cl 89%"}, {"frequency_cm-1": 112, "symmetry": "Bg", "allowed_in": "Raman", "gruneisen_parameter": 0.1, "slope_cm-1_per_GPa": 0.8, "kinetic_energy_and_motion": "Cl 68%, O 19%"}, {"frequency_cm-1": 127, "symmetry": "Au", "allowed_in": "infrared", "gruneisen_parameter": 0.6, "slope_cm-1_per_GPa": 3.2, "kinetic_energy_and_motion": "O 40%, Cl 30%, Li 25%"}, {"frequency_cm-1": 131, "symmetry": "Bu", "allowed_in": "infrared", "gruneisen_parameter": 3.0, "slope_cm-1_per_GPa": 17.4, "kinetic_energy_and_motion": "Cl 67%, O 21%"}, {"frequency_cm-1": 157, "symmetry": "Ag", "allowed_in": "Raman", "gruneisen_parameter": 0.7, "slope_cm-1_per_GPa": 4.8, "kinetic_energy_and_motion": "Cl 47%, O 34%, Li 16%"}, {"frequency_cm-1": 157, "symmetry": "Bg", "allowed_in": "Raman", "gruneisen_parameter": 0.8, "slope_cm-1_per_GPa": 5.5, "kinetic_energy_and_motion": "O 56%, Li 20%, Cl 20%; shifts OH groups"}, {"frequency_cm-1": 178, "symmetry": "Au", "allowed_in": "infrared", "gruneisen_parameter": 0.29, "slope_cm-1_per_GPa": 2.4, "kinetic_energy_and_motion": "O 60%, Li 29%; shifts OH groups"}, {"frequency_cm-1": 188, "symmetry": "Au", "allowed_in": "infrared", "gruneisen_parameter": 1.6, "slope_cm-1_per_GPa": 13.5, "kinetic_energy_and_motion": "O 40%, Cl 38%, Li 21%"}, {"frequency_cm-1": 193, "symmetry": "Bu", "allowed_in": "infrared", "gruneisen_parameter": 1.13, "slope_cm-1_per_GPa": 9.8, "kinetic_energy_and_motion": "Cl 48%, O 39%"}, {"frequency_cm-1": 206, "symmetry": "Ag", "allowed_in": "Raman", "gruneisen_parameter": 1.09, "slope_cm-1_per_GPa": 10.2, "kinetic_energy_and_motion": "O 72%; shifts OH groups"}, {"frequency_cm-1": 212, "symmetry": "Bg", "allowed_in": "Raman", "gruneisen_parameter": 0.76, "slope_cm-1_per_GPa": 7.2, "kinetic_energy_and_motion": "O 53%, Li 26%; shifts OH groups"}, {"frequency_cm-1": 232, "symmetry": "Bu", "allowed_in": "infrared", "gruneisen_parameter": 0.75, "slope_cm-1_per_GPa": 7.8, "kinetic_energy_and_motion": "O 55%, Cl 21%, Li 19%; shifts OH groups"}, {"frequency_cm-1": 270, "symmetry": "Ag", "allowed_in": "Raman", "gruneisen_parameter": 0.67, "slope_cm-1_per_GPa": 8.1, "kinetic_energy_and_motion": "O 58%, Li 27%; shifts OH groups"}, {"frequency_cm-1": 279, "symmetry": "Bg", "allowed_in": "Raman", "gruneisen_parameter": 0.39, "slope_cm-1_per_GPa": 4.9, "kinetic_energy_and_motion": "O 83%; shifts OH groups"}, {"frequency_cm-1": 292, "symmetry": "Au", "allowed_in": "infrared", "gruneisen_parameter": 0.6, "slope_cm-1_per_GPa": 7.9, "kinetic_energy_and_motion": "O 75%, Li 20%; shifts OH groups"}, {"frequency_cm-1": 309, "symmetry": "Bu", "allowed_in": "infrared", "gruneisen_parameter": 0.31, "slope_cm-1_per_GPa": 4.3, "kinetic_energy_and_motion": "O 65%, Li 27%; shifts OH groups"}, {"frequency_cm-1": 316, "symmetry": "Bg", "allowed_in": "Raman", "gruneisen_parameter": 0.62, "slope_cm-1_per_GPa": 8.8, "kinetic_energy_and_motion": "O 58%, Li 36%; shifts OH groups"}, {"frequency_cm-1": 316, "symmetry": "Ag", "allowed_in": "Raman", "gruneisen_parameter": 0.98, "slope_cm-1_per_GPa": 13.9, "kinetic_energy_and_motion": "Li 67%, O 27%"}, {"frequency_cm-1": 320, "symmetry": "Bu", "allowed_in": "infrared", "gruneisen_parameter": 0.81, "slope_cm-1_per_GPa": 11.7, "kinetic_energy_and_motion": "Li 80%, O 19%"}, {"frequency_cm-1": 331, "symmetry": "Ag", "allowed_in": "Raman", "gruneisen_parameter": 0.43, "slope_cm-1_per_GPa": 6.4, "kinetic_energy_and_motion": "O 65%, Li 32%; shifts OH groups"}, {"frequency_cm-1": 348, "symmetry": "Bg", "allowed_in": "Raman", "gruneisen_parameter": 0.36, "slope_cm-1_per_GPa": 5.7, "kinetic_energy_and_motion": "Li 81%, O 18%"}, {"frequency_cm-1": 359, "symmetry": "Au", "allowed_in": "infrared", "gruneisen_parameter": 0.65, "slope_cm-1_per_GPa": 10.4, "kinetic_energy_and_motion": "Li 81%"}, {"frequency_cm-1": 360, "symmetry": "Bu", "allowed_in": "infrared", "gruneisen_parameter": 0.56, "slope_cm-1_per_GPa": 9.0, "kinetic_energy_and_motion": "O 64%, Li 31%; shifts OH groups"}, {"frequency_cm-1": 380, "symmetry": "Ag", "allowed_in": "Raman", "gruneisen_parameter": 0.71, "slope_cm-1_per_GPa": 12.2, "kinetic_energy_and_motion": "Li 50%, O 45%"}, {"frequency_cm-1": 385, "symmetry": "Bg", "allowed_in": "Raman", "gruneisen_parameter": 1.06, "slope_cm-1_per_GPa": 18.3, "kinetic_energy_and_motion": "Li 58%, O 37%"}, {"frequency_cm-1": 392, "symmetry": "Ag", "allowed_in": "Raman", "gruneisen_parameter": 0.66, "slope_cm-1_per_GPa": 11.7, "kinetic_energy_and_motion": "Li 66%, O 28%"}, {"frequency_cm-1": 403, "symmetry": "Ag", "allowed_in": "Raman", "gruneisen_parameter": 0.29, "slope_cm-1_per_GPa": 5.2, "kinetic_energy_and_motion": "O 50%, Li 42%; shifts OH groups"}, {"frequency_cm-1": 415, "symmetry": "Bu", "allowed_in": "infrared", "gruneisen_parameter": 0.82, "slope_cm-1_per_GPa": 15.4, "kinetic_energy_and_motion": "Li 67%, O 25%"}, {"frequency_cm-1": 416, "symmetry": "Au", "allowed_in": "infrared", "gruneisen_parameter": 0.69, "slope_cm-1_per_GPa": 12.9, "kinetic_energy_and_motion": "Li 61%, O 36%"}, {"frequency_cm-1": 424, "symmetry": "Bu", "allowed_in": "infrared", "gruneisen_parameter": 0.66, "slope_cm-1_per_GPa": 12.6, "kinetic_energy_and_motion": "Li 78%, O 18%"}, {"frequency_cm-1": 438, "symmetry": "Au", "allowed_in": "infrared", "gruneisen_parameter": 0.53, "slope_cm-1_per_GPa": 10.4, "kinetic_energy_and_motion": "Li 65%, O 33%"}, {"frequency_cm-1": 448, "symmetry": "Bu", "allowed_in": "infrared", "gruneisen_parameter": 0.51, "slope_cm-1_per_GPa": 10.3, "kinetic_energy_and_motion": "Li 61%, O 37%"}, {"frequency_cm-1": 456, "symmetry": "Bg", "allowed_in": "Raman", "gruneisen_parameter": 0.56, "slope_cm-1_per_GPa": 11.5, "kinetic_energy_and_motion": "Li 70%, O 20%"}, {"frequency_cm-1": 466, "symmetry": "Ag", "allowed_in": "Raman", "gruneisen_parameter": 0.88, "slope_cm-1_per_GPa": 18.5, "kinetic_energy_and_motion": "Li 70%, O 28%"}, {"frequency_cm-1": 476, "symmetry": "Au", "allowed_in": "infrared", "gruneisen_parameter": 0.57, "slope_cm-1_per_GPa": 12.2, "kinetic_energy_and_motion": "Li 67%, O 30%"}, {"frequency_cm-1": 479, "symmetry": "Bu", "allowed_in": "infrared", "gruneisen_parameter": 0.75, "slope_cm-1_per_GPa": 16.2, "kinetic_energy_and_motion": "Li 65%, O 34%"}, {"frequency_cm-1": 483, "symmetry": "Ag", "allowed_in": "Raman", "gruneisen_parameter": 0.7, "slope_cm-1_per_GPa": 15.2, "kinetic_energy_and_motion": "Li 87%"}, {"frequency_cm-1": 508, "symmetry": "Ag", "allowed_in": "Raman", "gruneisen_parameter": 0.56, "slope_cm-1_per_GPa": 12.8, "kinetic_energy_and_motion": "Li 84%"}, {"frequency_cm-1": 522, "symmetry": "Bu", "allowed_in": "infrared", "gruneisen_parameter": 0.38, "slope_cm-1_per_GPa": 8.9, "kinetic_energy_and_motion": "Li 82%"}, {"frequency_cm-1": 525, "symmetry": "Bg", "allowed_in": "Raman", "gruneisen_parameter": 0.49, "slope_cm-1_per_GPa": 11.6, "kinetic_energy_and_motion": "Li 75%, O 18%"}, {"frequency_cm-1": 539, "symmetry": "Au", "allowed_in": "infrared", "gruneisen_parameter": 0.42, "slope_cm-1_per_GPa": 10.2, "kinetic_energy_and_motion": "Li 66%, H 24%"}, {"frequency_cm-1": 545, "symmetry": "Bg", "allowed_in": "Raman", "gruneisen_parameter": 0.41, "slope_cm-1_per_GPa": 10.0, "kinetic_energy_and_motion": "Li 70%, O 20%"}, {"frequency_cm-1": 572, "symmetry": "Ag", "allowed_in": "Raman", "gruneisen_parameter": 0.56, "slope_cm-1_per_GPa": 14.4, "kinetic_energy_and_motion": "Li 83%"}, {"frequency_cm-1": 578, "symmetry": "Bg", "allowed_in": "Raman", "gruneisen_parameter": 0.03, "slope_cm-1_per_GPa": 0.7, "kinetic_energy_and_motion": "H 82%, Li 15%; turns OH groups"}, {"frequency_cm-1": 587, "symmetry": "Bu", "allowed_in": "infrared", "gruneisen_parameter": 0.56, "slope_cm-1_per_GPa": 14.8, "kinetic_energy_and_motion": "Li 86%"}, {"frequency_cm-1": 606, "symmetry": "Au", "allowed_in": "infrared", "gruneisen_parameter": 0.06, "slope_cm-1_per_GPa": 1.8, "kinetic_energy_and_motion": "H 68%, Li 25%; turns OH groups"}, {"frequency_cm-1": 663, "symmetry": "Au", "allowed_in": "infrared", "gruneisen_parameter": -0.16, "slope_cm-1_per_GPa": -4.7, "kinetic_energy_and_motion": "H 85%; turns OH groups"}, {"frequency_cm-1": 668, "symmetry": "Ag", "allowed_in": "Raman", "gruneisen_parameter": -0.01, "slope_cm-1_per_GPa": -0.2, "kinetic_energy_and_motion": "H 80%, Li 17%; turns OH groups"}, {"frequency_cm-1": 686, "symmetry": "Au", "allowed_in": "infrared", "gruneisen_parameter": 0.07, "slope_cm-1_per_GPa": 2.3, "kinetic_energy_and_motion": "H 90%; turns OH groups"}, {"frequency_cm-1": 692, "symmetry": "Bg", "allowed_in": "Raman", "gruneisen_parameter": 0.01, "slope_cm-1_per_GPa": 0.3, "kinetic_energy_and_motion": "H 78%, Li 17%; turns OH groups"}, {"frequency_cm-1": 694, "symmetry": "Bu", "allowed_in": "infrared", "gruneisen_parameter": 0.05, "slope_cm-1_per_GPa": 1.6, "kinetic_energy_and_motion": "H 90%; turns OH groups"}, {"frequency_cm-1": 718, "symmetry": "Ag", "allowed_in": "Raman", "gruneisen_parameter": -0.03, "slope_cm-1_per_GPa": -1.0, "kinetic_energy_and_motion": "H 85%; turns OH groups"}, {"frequency_cm-1": 738, "symmetry": "Bg", "allowed_in": "Raman", "gruneisen_parameter": 0.14, "slope_cm-1_per_GPa": 4.8, "kinetic_energy_and_motion": "H 85%; turns OH groups"}, {"frequency_cm-1": 742, "symmetry": "Bu", "allowed_in": "infrared", "gruneisen_parameter": 0.0, "slope_cm-1_per_GPa": 0.0, "kinetic_energy_and_motion": "H 78%, Li 15%; turns OH groups"}, {"frequency_cm-1": 782, "symmetry": "Bu", "allowed_in": "infrared", "gruneisen_parameter": 0.47, "slope_cm-1_per_GPa": 16.5, "kinetic_energy_and_motion": "H 87%; turns OH groups"}, {"frequency_cm-1": 801, "symmetry": "Ag", "allowed_in": "Raman", "gruneisen_parameter": 0.37, "slope_cm-1_per_GPa": 13.5, "kinetic_energy_and_motion": "H 88%; turns OH groups"}, {"frequency_cm-1": 3762, "symmetry": "Ag", "allowed_in": "Raman", "gruneisen_parameter": -0.07, "slope_cm-1_per_GPa": -11.2, "kinetic_energy_and_motion": "H 94%; stretches O–H"}, {"frequency_cm-1": 3764, "symmetry": "Bu", "allowed_in": "infrared", "gruneisen_parameter": -0.06, "slope_cm-1_per_GPa": -10.6, "kinetic_energy_and_motion": "H 94%; stretches O–H"}, {"frequency_cm-1": 3787, "symmetry": "Au", "allowed_in": "infrared", "gruneisen_parameter": 0.02, "slope_cm-1_per_GPa": 3.3, "kinetic_energy_and_motion": "H 94%; stretches O–H"}, {"frequency_cm-1": 3788, "symmetry": "Bg", "allowed_in": "Raman", "gruneisen_parameter": 0.02, "slope_cm-1_per_GPa": 3.5, "kinetic_energy_and_motion": "H 94%; stretches O–H"}, {"frequency_cm-1": 3791, "symmetry": "Ag", "allowed_in": "Raman", "gruneisen_parameter": 0.02, "slope_cm-1_per_GPa": 4.0, "kinetic_energy_and_motion": "H 94%; stretches O–H"}, {"frequency_cm-1": 3793, "symmetry": "Bu", "allowed_in": "infrared", "gruneisen_parameter": 0.03, "slope_cm-1_per_GPa": 4.3, "kinetic_energy_and_motion": "H 94%; stretches O–H"}], "bulk_modulus_GPa": 22, "percent_change_of_axes_for_1_percent_of_volume": {"a": 0.23, "b": 0.35, "c": 0.45}}, "structure": {"cell": {"a": 5.345, "b": 7.342, "c": 6.177, "beta": 93.39}, "sites": [["Li", "2e", 0.0696, 0.25, 0.419], ["Li", "2e", 0.3933, 0.25, 0.1693], ["Li", "4f", 0.3516, 0.5162, 0.6435], ["O", "2e", 0.751, 0.25, 0.2483], ["O", "4f", 0.2864, 0.0499, 0.3443], ["H", "2e", 0.8361, 0.25, 0.115], ["H", "4f", 0.187, 0.5384, 0.2625], ["Cl", "2e", 0.1733, 0.25, 0.8207]], "relaxed_in": "r²SCAN", "starting_structure": "a calculated one from the Materials Project"}, "ground_state": {"method": "r²SCAN", "program": "dft", "energy_above_hull_meV_per_atom": 0, "magnetic_order": "none"}, "notes_on_the_results": {"notes": ["A separate calculation of its harmonic spectrum, by frozen waves, found no imaginary mode at its own wavevectors."]}, "run_times": {"this_property": ["r²SCAN relaxation in a fixed cell, 9 runs (22 atoms, 160 k-points): from 8 s (2 steps) to 17 s (3 steps) on 16 vCPUs (AMD EPYC), summing to 1.9 min.", "r²SCAN DFPT Γ-point phonons with their ground state, 3 runs (22 atoms, 45 k-points): 21 to 27 s each on 16 vCPUs (Intel Xeon), summing to 70 s.", "Together these used 50 vCPU-minutes."]}}